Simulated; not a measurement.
{"material": "amorphous Ta₀.₇Ti₀.₃O₂.₃₅ on monolayer MoS₂", "family": "amorphous insulators on monolayer channels", "design": {"channel": "MoS2", "host": "Ta", "guest": "Ti", "share": 0.3, "nitrogen": 0}, "what": "band alignment of amorphous Ta₀.₇Ti₀.₃O₂.₃₅ and monolayer MoS₂, as the mean of 16 stacks", "method": "A stack is periodic, with one perfect trigonal prismatic sheet of 12 formula units between the two faces of a film of the insulator. The film was melted and quenched alone by the learned potential PET-MAD, with every mass set to 25 u, and four hydrogens on each face, which extra anions balance (two H₂O in an oxide). Restraints kept it within 21 Å, the anions apart, and each hydrogen on an anion near its face. That potential, with D3's dispersion, laid the sheet on the film and set the stack's height. Then r²SCAN+rVV10 relaxed its atoms for up to about eight steps at Γ, and r²SCAN at one other k-point lined up the sheet and the film's middle by the potentials at their atoms. The insulator's edges are medians over 6 cells of the glass alone, which PET-MAD quenched and r²SCAN relaxed. They are from PBE0 with 1/ε∞ of exact exchange, in one snapshot of PET-MAD's zero-point and 300 K vibrations. The sheet is cut from the 2H crystal, as r²SCAN+rVV10 relaxes that. Its edges are the free sheet's in HSE06, each moved as spin–orbit coupling moves r²SCAN's. The code is our DFT code, but for the crystal, the spin–orbit shifts and the glass's ε∞, which are VASP's. The optical permittivity is from r²SCAN in VASP.", "check_against_measurements": {"summary": "This method failed its check, against 20 barriers for holes by photoemission on MoS₂ and WS₂ of one or more layers. A change of insulator was 1.31 eV off (root mean square), where 0.5 was allowed and predicting no change gives 1.28. The values were 1.0 eV off, and the worst, one each of TiO₂ and ZnO, 2.5 eV. Three changes of channel on silica were 0.95 eV off, against 0.57. Six conduction edges by internal photoemission were from 0.4 eV too low to 1.4 eV too high. These figures are from before hydrogen was tethered to the anions in the melt. The channel's gap, which the barrier for electrons subtracts, is unchecked, as are the density, the permittivity and the bonds.", "properties": {}}, "caveats": ["The barriers rest on the dipoles of the film's faces, which the potential and the assumed amount of hydrogen set, and the standard errors leave that out. The potential feels no long-range field, and nothing keeps a film unpolarised. So a stack's barriers are for the film's middle, between faces whose own can differ by 2 eV. An insulator that is grown on a sheet may meet it quite differently, and its screening of the sheet's gap isn't included.", "A stack has a gap if r²SCAN gives it over 0.3 eV at its one k-point. The others are averaged in, and the mean is unsound if they are the majority.", "By our own rule, a cell is partly crystallised if its cations' strongest Bragg peak is over half a perfect crystal's. Glassy ones have 0.15 to 0.4 of it, and some lie between.", "The hybrid's gaps of these glasses can miss those of real films by about 2 eV either way. Silica's is 9.9 eV against a measured 8.9 (Afanas'ev and Stesmans, 2000).", "The quick quench leaves defects in some films, such as molecules of water, or silicon with under four anions."], "percent_of_stacks_with_a_gap": 100.0, "channel_gap_ev": 2.088, "values": {"electron_barrier_ev": 0.908, "hole_barrier_ev": 2.202, "insulator_gap_ev": 5.198, "density_g_cm3": 5.95, "optical_permittivity": 4.179}, "standard_errors_of_sampling": {"electron_barrier_ev": 0.109, "hole_barrier_ev": 0.096, "insulator_gap_ev": 0.141, "density_g_cm3": 0.073, "optical_permittivity": 0.054}, "standard_deviation_between_stacks_ev": 0.272, "with_the_glass_edges_from": {"r2scan": {"electron_barrier_ev": 0.215, "hole_barrier_ev": 1.42}, "hse06": {"electron_barrier_ev": 0.665, "hole_barrier_ev": 2.092}, "dielectric_dependent_pbe0_at_rest": {"electron_barrier_ev": 0.981, "hole_barrier_ev": 2.429}}, "partly_crystallised_but_counted_with_the_rest": {"stacks": "0 of 16", "cells_of_the_glass": "0 of 6"}, "estimate_for_four_sheets": {"how": "No such stack was calculated. Four free sheets' edges are placed by the potentials at their outermost sheet's atoms, in the monolayer's line-up. They are from a 6×6 k-mesh, which can widen the gap by about 0.1 eV.", "electron_barrier_ev": 0.916, "hole_barrier_ev": 2.742, "channel_gap_ev": 1.541}, "definitions": "The barrier for holes is the channel's valence edge less the insulator's, and that for electrons is the insulator's conduction edge less the channel's. By our own rule, the glass's valence edge passes over one filled level for every 20 anions, which in oxides usually puts it 0.2 to 0.7 eV under the highest, and with nitrogen can put it further. Its conduction edge passes over up to as many empty levels that are spread over fewer than ten atoms.", "run_times": ["r²SCAN and HSE06 on the channel in our DFT code, 2 runs (3 to 12 atoms): 8 to 30 s each on 16 vCPUs (AMD EPYC, Intel Xeon).", "melt, quench and vibrations of the glass with PET-MAD, 6 runs (97 atoms): 1,392 to 2,177 s each on 4 vCPUs (AMD EPYC).", "r²SCAN relaxation of the glass in our DFT code, 6 runs (97 atoms): 193 to 1,051 s each on 16 vCPUs (AMD EPYC, Intel Xeon).", "levels of the glass in our DFT code, once with HSE06 and twice with dielectric-dependent PBE0, 6 runs (97 atoms): 262 to 552 s each on 16 vCPUs (AMD EPYC, Intel Xeon).", "melt and quench of the film with PET-MAD, 16 runs (126 atoms): 960 to 2,723 s each on 4 vCPUs (AMD EPYC, Intel Xeon).", "relaxation of the sheet on the film with PET-MAD and D3, 16 runs (162 atoms): 347 to 624 s each on 4 vCPUs (AMD EPYC).", "r²SCAN+rVV10 relaxation of the stack in our DFT code, 16 runs (162 atoms): 69 to 230 s each on 16 vCPUs (AMD EPYC, Intel Xeon)."]}